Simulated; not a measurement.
{"formula": "CrTaSe4", "space_group": "P2/m", "property": "orbital make-up of the electronic states", "method": {"name": "r²SCAN+rVV10, with Löwdin's projections of the states", "program": "our DFT code", "known_error": "In our tests on 61 crystals, our DFT code and VASP agreed within 0.05 eV on a centre and 1 point on a share nine times in ten, but another choice of orbitals often changes a share by 10 to 60% of itself, and typically moves a centre by 0.1 eV, or by 0.3 for an early metal's d and 0.7 for a metal's p."}, "notes": ["Our DFT code projects the states on free atoms' orbitals, made orthogonal by Löwdin's method, and our own script averages over energy, so counts and shares are approximate.", "A shell's centre is the mean energy of the middle 80% of its filled states, over all its element's atoms, and its marks are the means around their 10% and 90% points. Its count includes its share of the bonds, so a formally empty shell has one too.", "Energies are from the Fermi level, and states are counted down to −17 eV. A shell may have gaps between its marks, so its centre is a mean and needn't be a level. Weight in a distant band can pull a mark far out, and the centre too.", "Densities of states are of both spins, and are converged to about 5%, except beside narrow peaks and in dips. Those at the Fermi level are averaged over about 0.1 eV, so beside a steep edge they take in its tail.", "The rest of the states lies in shells that aren't named, such as most elements' outer s, or in no orbital, as between the atoms. Most metals' empty p shells aren't projected on, so their neighbours' counts and shares take in part of that weight.", "These states are calculated without spin–orbit coupling, which would split Se 4p and Ta 5d.", "The remaining notes are on the crystal's structure and ground state.", "Without a U, r²SCAN+rVV10 can turn an insulating sulfide or selenide with moments into a metal, as r²SCAN did GaV₄S₈ in our tests, though most such metals had no gap in HSE06 either.", "r²SCAN+rVV10 can give a metal moments that are too large, or that the real one lacks, and can choose the wrong order."], "values": {"filled_shells": {"Cr 3d": {"electrons_per_atom": 4.8, "centre_eV": -2.32, "lower_mark_eV": -5.0, "upper_mark_eV": -0.9}, "Ta 5d": {"electrons_per_atom": 3.6, "centre_eV": null, "lower_mark_eV": null, "upper_mark_eV": -1.4}, "Se 4p": {"electrons_per_atom": 4.4, "centre_eV": -3.07, "lower_mark_eV": -5.0, "upper_mark_eV": -1.1}}, "states_at_the_fermi_level_per_eV_per_atom": 0.14, "mean_states_per_eV_per_atom_in_ranges_from_the_fermi_level": {"−1.5 to 0 eV": 0.53, "−0.3 to 0 eV": 0.18, "0 to 0.3 eV": 0.12, "0 to 1.5 eV": 0.4}, "shares_at_the_fermi_level_percent": {"Se 4p": 53, "Ta 5d": 36, "Cr 3d": 6, "the rest": 4}, "states_at_the_fermi_level_per_eV_per_atom_of_its_element": {"Cr 3d": 0.051, "Ta 5d": 0.3, "Se 4p": 0.11}}, "structure": {"cell": {"a": 6.076, "b": 3.547, "c": 6.61, "beta": 107.49}, "sites": [["Cr", "1a", 0, 0, 0], ["Ta", "1e", 0.5, 0.5, 0], ["Se", "2m", 0.2469, 0, 0.7524], ["Se", "2n", 0.2399, 0.5, 0.2399]], "relaxed_in": "r²SCAN+rVV10", "starting_structure": "a calculated one from the Alexandria database"}, "ground_state": {"method": "r²SCAN+rVV10", "program": "our DFT code", "energy_above_hull_meV_per_atom": 0, "magnetic_order": "antiferromagnetic"}, "notes_on_the_results": {"notes": ["Part of Ta 5d lies far down, among the s bands, which pull its lower mark down to −9.6 eV, and can pull its centre too, which comes out at −3.74 eV, so neither is given as a value.", "Within 1.5 eV of the Fermi level the density of states, per eV and atom and averaged over about 0.1 eV, is highest (0.96) at −0.85 eV. Within 1.5 eV of the Fermi level it is lowest (0.11) at +0.05 eV."]}, "run_times": {"this_property": ["Our DFT code, r²SCAN+rVV10 single point with density of states (12 atoms, 200 k-points, 1,197-point k-mesh for the density of states, spin-polarised): 2.0 min on 16 vCPUs (AMD EPYC)."]}}